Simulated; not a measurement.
{"formula": "NaTl2YF6", "space_group": "C2/m", "property": "electric field gradients and quadrupole couplings", "method": {"name": "r²SCAN", "program": "dft", "known_error": "In our tests on 74 crystals, 83 quadrupole couplings of various elements lay typically 10% from the measured ones, and within 25% four times in five, though small ones can be far off."}, "notes": ["The gradients are for atoms at rest. Vzz is the tensor's principal value of largest size. A coupling is the size of eQVzz/h, for the isotope's tabulated quadrupole moment Q (Stone, IAEA, INDC(NDS)-0833, 2021). A site's number counts its element's sites in the structure's order.", "Spin–orbit coupling is left out, which can move the gradients at and beside Tl. In our tests it moved some heavy elements' by next to nothing, and Bi's in Bi₂Se₃ by over half.", "We haven't compared a gradient at Tl with measurement, so the known error doesn't cover it.", "The remaining notes are on the crystal's structure and ground state.", "The gap of a halide in r²SCAN is typically 25 to 35% too narrow, by our tests.", "With spin–orbit coupling a gap in r²SCAN is usually too narrow, so it needn't be nearer the real one than the gap without."], "caution": "Some of these results are doubtful; see the notes after them.", "structure": {"cell": {"a": 10.776, "b": 6.21, "c": 6.275, "beta": 125.51}, "sites": [["Na", "2a", 0, 0, 0], ["Tl", "4i", 0.2504, 0, 0.7584], ["Y", "2d", 0, 0.5, 0.5], ["F", "4i", 0.2563, 0, 0.315], ["F", "8j", 0.034, 0.2548, 0.7762]], "relaxed_in": "r²SCAN", "starting_structure": "a calculated one from the Alexandria database"}, "values": {"sites": {"Na": {"Vzz_1e21_V_per_m2": 0.153, "asymmetry": 0.5, "Vzz_axis": "along b", "isotope": "23Na", "quadrupole_coupling_size_MHz": 0.385, "highest_NQR_line_MHz": 0.2}, "Tl": {"Vzz_1e21_V_per_m2": -2.63, "asymmetry": 0.3}, "Y": {"Vzz_1e21_V_per_m2": -1.44, "asymmetry": 0.37}, "F1": {"Vzz_1e21_V_per_m2": -0.115, "asymmetry": 0.77}, "F2": {"Vzz_1e21_V_per_m2": -0.29, "asymmetry": 0.91}}}, "ground_state": {"method": "r²SCAN", "program": "dft", "energy_above_hull_meV_per_atom": 37, "magnetic_order": "none"}, "notes_on_the_results": {"notes": ["Where the asymmetry is near 1, Vzz's sign and axis say little.", "The remaining notes are on the crystal's structure and ground state.", "The crystal's relaxation began in space group P2_1/c with 20 atoms in the primitive cell, and ended within 0.03 Å of the higher symmetry of space group C2/m."]}, "run_times": {"this_property": ["r²SCAN single point with electric field gradients (10 atoms, 6×6×6 k-mesh): 17 s on 4 vCPUs (Intel Xeon)."]}}